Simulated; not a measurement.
{"formula": "SnS", "space_group": "R3m", "property": "relaxed structure and formation energy", "method": {"name": "r²SCAN+rVV10", "program": "our DFT code"}, "notes": ["A learned potential took the relaxation's first steps, and DFT finished it. No distortion of lower symmetry was looked for, except any that an order of spins or orbitals brings, so the crystal may be unstable against one.", "The values with spin–orbit coupling rest on a further run, with no atom moved. All the others leave it out. In our tests on six compounds, our DFT code and VASP differed by 0.01 eV per atom on average in the coupling's effect on the formation energy.", "The hull is built from a list of measured and predicted phases of these elements, in the same method. Most of those were relaxed by a learned potential and then loosely by DFT, which in a few left the potential's cell as it was.", "The formation energy is relative to grey Sn and orthorhombic S₈.", "Its two gaps alone don't show whether spin–orbit coupling has inverted the bands.", "With spin–orbit coupling a gap in r²SCAN+rVV10 is usually too narrow, unless the bands are inverted, so it needn't be nearer the real one than the gap without."], "caution": "Some of these results are doubtful; see the notes after them.", "structure": {"cell": {"a": 4.07, "c": 10.263}, "sites": [["Sn", "3a", 0, 0, 0], ["S", "3a", 0, 0, 0.4768]], "relaxed_in": "r²SCAN+rVV10", "before_relaxation": {"source": "a calculated one from the Open Quantum Materials Database", "space_group": "R3m", "cell": {"a": 4.112, "c": 10.425}, "sites": [["Sn", "3a", 0, 0, 0], ["S", "3a", 0, 0, 0.4738]]}}, "values": {"formation_energy_eV_per_atom": -0.434, "energy_above_hull_meV_per_atom": 88, "cohesive_energy_eV_per_atom": 3.7, "band_gap_eV": 0.23, "gap_is_direct": false, "least_direct_gap_eV": 0.24, "density_g_per_cm3": 5.1, "volume_Å3_per_atom": 24.53, "magnetic_order": "none", "formation_energy_with_spin_orbit_eV_per_atom": -0.423, "band_gap_with_spin_orbit_eV": 0.11, "least_direct_gap_with_spin_orbit_eV": 0.11, "dimensions_of_bonding": 3, "is_polar": true, "nearest_neighbours_Å": {"Sn–S": 2.77}, "neighbours": {"Sn": "6 S (3 at 2.77 and 3 at 3.05 Å)", "S": "6 Sn (3 at 2.77 and 3 at 3.05 Å)"}, "lowest_mixture_of_other_formulas": [{"formula": "Sn2S3", "space_group": "Pnma", "share_of_atoms": 0.833, "formation_energy_eV_per_atom": -0.523, "structure_is_from": "the Materials Project"}, {"formula": "Sn", "share_of_atoms": 0.167}], "energy_above_that_mixture_meV_per_atom": 2}, "measured": ["Measured on SnS (orthorhombic layered, Pnma): band gap 1.15 eV (80 K, optical absorption).", "Measured on SnS (orthorhombic, Pnma): band gap 1.08 eV.", "Measured on SnS (orthorhombic, Pnma): band gap 1.1 eV (approximate).", "Measured on SnS (Pnma): cohesive energy 682 kJ/mol, or 3.53 eV per atom (heats of formation).", "Measured on SnS (Pnma): cohesive energy 682 kJ/mol (heats of formation).", "Measured on SnS (Pnma): density 5.08 g/cm³ (288 to 298 K).", "Measured on SnS (herzenbergite, Pnma): density 5.22 g/cm³.", "Measured on SnS (orthorhombic, Pnma): density 5.22 g/cm³ (298 K).", "Measured on SnS (Pnma): formation enthalpy -100 kJ/mol (298 K).", "Measured on SnS (herzenbergite, Pnma): formation enthalpy -24 kcal/mol.", "Measured on SnS (α, orthorhombic): smallest direct gap 1.3 eV.", "Measured on SnS (orthorhombic, Pnma): smallest direct gap 1.3 eV.", "Measured on SnS (orthorhombic, Pnma): smallest direct gap 1.3 eV (bulk).", "Measured on SnS (Pnma): volume 24.54 Å³/atom (diffraction).", "Measured on SnS (Pnma): volume 24.19 Å³/atom (diffraction)."], "notes_on_the_results": {"notes": ["With a gap as narrow as this crystal's, r²SCAN+rVV10 can put the wrong valley lowest, as it does in Ge.", "Through its 6 S, Sn shares edges with 12 Sn, and corners with 6 Sn (Sn–S–Sn 172°).", "The crystal lies 88 meV per atom above another structure of this formula, a measured one (COD 8104281) in space group Pnma. That structure has a formation energy of −0.522 eV per atom and 24.6 Å³ per atom, and is listed with 8 atoms in its primitive cell. On its own mesh of k-points, that structure's gap is 1.1 eV in r²SCAN+rVV10.", "No moments survive from a start with parallel spins.", "The band gap is indirect, from a point near k = (0.49, 0.04, 0.44) to a point near k = (0.47, 0.04, 0.6). At their nearest, the two edges' k-points lie 0.03 Å⁻¹ apart. The least direct gap lies at a point near k = (0.48, 0.05, 0.42). Here k is in the reciprocal axes of the conventional cell.", "In r²SCAN+rVV10, a gap as narrow as this crystal's is often half the real one, or less."], "on_the_method": {"known_error": "On compounds with a large volume per atom in our tests, it missed measured formation enthalpies by 0.06 eV per atom and volumes by 1.7% on average. Its competing phases and elements may have used any of our builds. Put on one zero, their energies agreed within 0.13 meV per atom in nine of ten, but about one magnetic run in fifty ended in another state."}}, "run_times": {"relaxation_and_ground_state": ["The learned potential PET-MAD, first guess at the structure, which DFT may not use (2 atoms): 10 s on 4 vCPUs (AMD EPYC).", "Our DFT code, r²SCAN+rVV10 single point, 2 runs (2 atoms, 6×6×6 k-mesh): 2 s and 3 s (spin-polarised) on 4 vCPUs (AMD EPYC).", "Our DFT code, r²SCAN+rVV10 relaxation, 2 runs (2 atoms): 6 s (7×7×7 k-mesh, 8 steps) and 6 s (9×9×9 k-mesh, 6 steps) on 4 vCPUs (AMD EPYC).", "Our DFT code, r²SCAN+rVV10 single point with band energies, 5 runs (2 atoms, 432 k-points): from 2 s (bands at 16 k-points) to 4 s (bands at 249 k-points) on 4 vCPUs (AMD EPYC), summing to 15 s.", "Our DFT code, r²SCAN+rVV10+SOC single point with band energies, 2 runs (2 atoms, 6×6×6 k-mesh): 3 s (bands at 13 k-points) and 6 s (with a search for the band edges over many further k-points) on 4 vCPUs (AMD EPYC).", "Together these used 3.4 vCPU-minutes."]}}